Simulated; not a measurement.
{"formula": "ScUS4", "space_group": "C2/m", "property": "band gap", "method": {"name": "HSE06, without phonons or spin–orbit coupling", "program": "dft", "known_error": "We have no test on such magnets, and in our tests on four magnetic dioxides of actinides HSE06 missed the measured gap by 0.3 eV on average."}, "notes": ["Whether the gap is direct is judged in the zone of the magnetic cell, which is twice as large as the crystal's primitive cell and folds its bands.", "Spin–orbit coupling, which is left out, splits a partly filled f shell, and may change this gap markedly.", "The remaining notes are on the crystal's structure and ground state.", "A partly filled 5f shell has several states in r²SCAN, and a calculation can end in one that is up to 0.1 eV per atom above the lowest, with another gap and another ranking of the magnetic orders.", "The ground state's moments on uranium are the spins alone, without the orbital moments that spin–orbit coupling brings. The real moments on uranium, and their order, may be quite different, or they may vanish.", "r²SCAN puts the filled 5f levels of uranium too high and the empty ones too low, so the real gap may be much wider than r²SCAN's.", "r²SCAN+rVV10 can choose the wrong magnetic order, or give one to a crystal that really has none."], "structure": {"cell": {"a": 13.365, "b": 3.901, "c": 6.523, "beta": 119.55}, "sites": [["Sc", "2a", 0, 0, 0], ["U", "2d", 0, 0.5, 0.5], ["S", "4i", 0.1211, 0, 0.7905], ["S", "4i", 0.3836, 0, 0.7164]], "relaxed_in": "r²SCAN+rVV10", "starting_structure": "a calculated one from the Alexandria database"}, "values": {"band_gap_eV": 1.92, "gap_type": "indirect", "least_direct_gap_eV": 2.06, "band_gap_with_spin_orbit_eV": null}, "ground_state": {"method": "r²SCAN+rVV10", "program": "dft", "energy_above_hull_meV_per_atom": 72, "band_gap_eV": 1.04, "band_gap_with_spin_orbit_eV": 0.85, "magnetic_order": "antiferromagnetic"}, "notes_on_the_results": {"notes": ["HSE06 with spin–orbit coupling isn't set up here for magnets. The change that the coupling makes in r²SCAN+rVV10 would leave a gap of 1.73 eV, but what it does to this partly filled shell there needn't hold in HSE06."]}, "run_times": {"this_property": ["HSE06 single point with band energies, 2 runs (12 atoms, 24 k-points, bands at 5 k-points, spin-polarised): 3.3 to 10 min each on 16 vCPUs.", "PBEsol+U single point, 2 runs (12 atoms, 12 k-points, spin-polarised): 18 s each on 4 vCPUs (Intel Xeon).", "PBEsol+U search for the lowest filling of the orbitals (12 atoms, 12 k-points, spin-polarised, light settings): 12 s on 4 vCPUs (AMD EPYC).", "Together these used 3.7 vCPU-hours."]}}